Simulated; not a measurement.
{"formula": "Sr2AlH7", "space_group": "C2/c", "property": "Bader charges", "method": {"name": "r²SCAN, with Bader's analysis of the density", "program": "our DFT code", "known_error": "In our tests on over 100 crystals, our DFT code's and VASP's mean charges of an element differed by 0.01 e in the median, and by about 0.3 e at most, in perchlorates, where our DFT code's match a calculation with all the electrons."}, "notes": ["Sites are numbered by element in the order of the structure's list, and are given only where an element's atoms differ by 0.05 e or more.", "A Bader charge is not an oxidation state: in a salt it's usually smaller, and in an alloy it also counts how the atoms share the space.", "Our own script averages the atoms' charges, and gives any maximum of the density on a bond between two like atoms of a non-metal or metalloid to those atoms.", "The remaining notes are on the crystal's structure and ground state.", "The gap in r²SCAN is typically 20 to 30% too narrow, by our tests."], "structure": {"cell": {"a": 13.544, "b": 9.74, "c": 7.99, "beta": 115.17}, "sites": [["Sr", "8f", 0.0939, 0.1701, 0.0214], ["Sr", "8f", 0.1388, 0.4285, 0.4769], ["Al", "8f", 0.1723, 0.1477, 0.6928], ["H", "8f", 0.0587, 0.399, 0.1274], ["H", "8f", 0.0744, 0.0413, 0.7059], ["H", "8f", 0.0893, 0.1709, 0.4596], ["H", "8f", 0.0967, 0.2882, 0.7269], ["H", "8f", 0.2339, 0.2426, 0.3305], ["H", "8f", 0.2391, 0.0045, 0.6671], ["H", "8f", 0.2489, 0.3581, 0.0736]], "relaxed_in": "r²SCAN", "starting_structure": "a calculated one from the Materials Project"}, "values": {"mean_charges_e": {"Sr": 1.53, "Al": 2.35, "H": -0.77}, "charges_of_unlike_sites_e": {"H1": -0.74, "H2": -0.78, "H3": -0.77, "H4": -0.77, "H5": -0.78, "H6": -0.79, "H7": -0.78}, "mean_basin_volumes_Å3": {"Sr": 18.6, "Al": 4.4, "H": 11.1}}, "ground_state": {"method": "r²SCAN", "program": "our DFT code", "energy_above_hull_meV_per_atom": 0, "magnetic_order": "none"}, "run_times": {"this_property": ["Our DFT code, r²SCAN single point with Bader charges (40 atoms, 80 k-points): 17 s on 16 vCPUs (Intel Xeon)."]}}